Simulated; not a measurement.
{"formula": "Sr3Zn2O4Cl2", "space_group": "I4/mmm", "property": "refractive index and optical absorption", "method": {"name": "r²SCAN by independent particles, moved to HSE06's gap, without excitons, local fields, phonons or spin–orbit coupling", "program": "dft", "known_error": "In our tests on 54 crystals with direct gaps over 1.2 eV, it missed the refractive index measured below the gap by 3% on average, while Abbe numbers were about a quarter too high, and absorption near the edge was often only half the measured."}, "notes": ["The onsets share the error of HSE06's gap. In our tests on 31 oxides and halides of Zn, Cd, Ga, In, Ge, Sn or Sb, HSE06's gap was nearly always narrower than the measured one, by 0.55 eV on average.", "Coordinates of k are in the reciprocal axes of the conventional cell.", "The remaining notes are on the crystal's structure and ground state.", "The gap of an oxide of Zn, Cd, In or tetravalent Sn in r²SCAN is often half the real one."], "caution": "Some of these results are doubtful; see the notes after them.", "structure": {"cell": {"a": 4.052, "c": 22.114}, "sites": [["Sr", "2a", 0, 0, 0], ["Sr", "4e", 0, 0, 0.1498], ["Zn", "4e", 0, 0, 0.4204], ["O", "8g", 0, 0.5, 0.0774], ["Cl", "4e", 0, 0, 0.2981]], "relaxed_in": "r²SCAN", "starting_structure": "a calculated one from the Open Quantum Materials Database"}, "values": {"refractive_index_at_long_wavelengths": 1.9, "electronic_permittivity": 3.59, "refractive_index_at_589_nm": 1.94, "refractive_index_at_589_nm_by_polarisation": {"across c": 1.95, "along c": 1.92}, "birefringence_at_long_wavelengths": 0.016, "birefringence_at_589_nm": 0.025, "abbe_number": null, "onset_of_direct_absorption_at_1_per_μm_eV": 3.72, "onset_above_band_gap_eV": 1.8, "onset_of_direct_absorption_at_10_per_μm_eV": 4.66, "direct_absorption_at_589_nm_per_μm": 0, "efficiency_of_an_ideal_solar_cell_0.5_μm_thick_by_direct_absorption_percent": 0.5}, "ground_state": {"method": "r²SCAN", "program": "dft", "energy_above_hull_meV_per_atom": 60, "magnetic_order": "none"}, "notes_on_the_results": {"notes": ["Every transition is moved up by 0.99 eV, which makes the least direct gap 2.93 eV, as in HSE06. The band gap in HSE06 is 1.91 eV, and without phonons nothing is absorbed between the two.", "The transition across r²SCAN's least direct gap, at the zone-boundary point k = (0.5, 0.5, 0), is forbidden or nearly so: its Kane energy 2|p|²/m is under 0.01 eV. The first transition at that point whose mean Kane energy is 1 eV or more lies 2.31 eV higher.", "Direct absorption that is under 1 per μm, but can still matter in a thick piece, begins at the least direct gap of 2.93 eV.", "Some polarisation reaches 1 per μm at 3.71 eV, and at 4.36 eV all of them do, a spread of 0.65 eV. By axis, it is first reached at 3.71 eV across c and 4.36 eV along c.", "Up to 10 eV, the mean ε₂, smoothed by 0.1 eV, has peaks of 0.98 at 4.7 eV and 3.0 at 7.5 eV.", "The mean index rises by 0.0332 from 656 to 486 nm, for an Abbe number of 28.3, which doesn't count, since with phonons the crystal would absorb some of that light across its indirect gap.", "Sunlight (AM1.5G) offers 16.6 mA/cm² above the band gap of 1.91 eV, of which a film 500 nm thick on a mirror, with no reflection at its front, absorbs 0.4 by direct transitions. With only the radiative loss of a perfect absorber with that gap, a film's efficiency would be 0.5%. With so indirect a gap a real film also absorbs with a phonon's help, as silicon does, and could be far more efficient."]}, "run_times": {"this_property": ["HSE06 single point with band energies (11 atoms, 147 k-points, bands at 3 k-points): 33 s on 16 vCPUs (Intel Xeon).", "r²SCAN single point with independent-particle optics (11 atoms, 100 k-points, 50-point k-mesh for the optics, 99 bands, k·p interpolation between the k-points): 42 s on 4 vCPUs (Intel Xeon).", "r²SCAN single point with independent-particle optics (11 atoms, 100 k-points, 1 k-point for the optics, 32 empty bands): 12 s on 4 vCPUs (Intel Xeon).", "Together these used 12 vCPU-minutes."]}}